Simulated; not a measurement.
{"formula": "Y2Fe4Co13", "space_group": "R3m", "property": "magnetic ground state among collinear orders", "method": {"name": "r²SCAN", "program": "dft", "known_error": "On metals of V to Ni other than oxides and halides in our tests, it told rightly whether a magnet has a net moment or is an antiferromagnet in 82 of 96, made strong magnets' net moments 14% too large on average, and gave moments to 13 of 22 that have no magnetic order. Its competing phases and elements may have used any of our builds. Put on one zero, their energies agreed within 0.13 meV per atom in nine of ten, but about one magnetic run in fifty ended in another state."}, "notes": ["The moments are spins alone, and a site's is that within a sphere whose radius is about 0.4 of its atom's shortest bond.", "A label such as Y1 counts that element's sites, in the structure's order.", "Moments that are too large can reverse the polarisation's sign, as they do in iron.", "r²SCAN puts the magnetic metals Cr, Fe and Co too low in energy beside many of their compounds, so one that has been made can seem unstable, most of all where that element is among its competing phases.", "In our tests r²SCAN made most magnetic metals' net moments too large, a few by over half. A weak moment can be several times too large, and even a large one may not be real."], "caution": "Some of these results are doubtful; see the notes after them.", "structure": {"cell": {"a": 8.32, "c": 12.248}, "sites": [["Y", "3a", 0, 0, 0], ["Y", "3a", 0, 0, 0.3177], ["Fe", "3a", 0, 0, 0.5679], ["Fe", "9b", 0.1701, 0.8299, 0.4939], ["Co", "3a", 0, 0, 0.7559], ["Co", "9b", 0.1675, 0.8325, 0.1491], ["Co", "9b", 0.1689, 0.8311, 0.8338], ["Co", "18c", -0.0012, 0.2889, 0.6599]], "relaxed_in": "r²SCAN", "starting_structure": "a guess, made by putting other elements into another crystal's structure, and relaxing or resizing it with learned potentials"}, "values": {"magnetic_order": "ferromagnetic", "kind_of_order_is_decided_in_this_method": true, "net_moment_μB_per_formula_unit": 32.13, "magnetisation_T": 1.53, "site_moments_μB": {"Y1": -0.3, "Y2": -0.3, "Fe1": 3.0, "Fe2": 2.78, "Co1": 1.87, "Co2": 1.9, "Co3": 1.89, "Co4": 1.88}, "spin_polarisation_at_fermi_level_percent": -61, "list_of_orders": [{"order": "parallel spins", "energy_meV_per_magnetic_atom": 0}, {"order": "spins opposed in all of the Co1–Fe1 pairs at 2.30 Å, none of the Co4–Fe2 pairs at 2.39 Å, none of the Co3–Co4 pairs at 2.48 Å and none of the Co1–Fe2 pairs at 2.51 Å", "energy_meV_per_magnetic_atom": 92}, {"order": "spins opposed in none of the Co1–Fe1 pairs at 2.30 Å, none of the Co4–Fe2 pairs at 2.39 Å, none of the Co3–Co4 pairs at 2.48 Å and all of the Co1–Fe2 pairs at 2.51 Å", "energy_meV_per_magnetic_atom": 119}, {"order": "Co opposed to Fe (spins opposed in all of the Co1–Fe1 pairs at 2.30 Å, all of the Co4–Fe2 pairs at 2.39 Å, none of the Co3–Co4 pairs at 2.48 Å and all of the Co1–Fe2 pairs at 2.51 Å)", "energy_meV_per_magnetic_atom": 306}]}, "ground_state": {"method": "r²SCAN", "program": "dft", "energy_above_hull_meV_per_atom": 62}, "notes_on_the_results": {"notes": ["By their coarse meshes of k-points, the list's energies can be several meV off.", "The polarisation is averaged over about 0.1 eV, and is negative since it favours the minority spin.", "The opposed moments on Y are too small to count in the order's name, and over 0.5 μB they would make it ferrimagnetic.", "This is the lowest state found from 46 collinear starts. The list's distances and energies, per Fe or Co atom, are from rougher runs with fewer k-points, on the structure relaxed from parallel spins. With the two compared states relaxed and with the full k-points, the best other state lies 86 meV per Fe or Co atom higher. The list leaves out further states, from +195 up."]}}